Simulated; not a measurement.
{"formula": "La3GaO6", "space_group": "Cmc2_1", "property": "second-order optical susceptibility", "method": {"name": "r²SCAN perturbation theory to third order, for the electrons at low frequency with the ions held", "program": "The DFT code, with our own scripts for the figures over directions", "known_error": "In our tests on 17 crystals with gaps over 1.5 eV in r²SCAN, a main entry was typically 15% from the one measured with infrared light and at worst 3 times it, in NaNO₂, and small entries were far rougher."}, "notes": ["The response has local fields but no excitons, and keeps r²SCAN's own gap, which is about 4.4 eV on its k-mesh, though a mesh can miss the band edges.", "d is half of χ⁽²⁾, in Voigt's notation with x, y and z along a, b and c. Symmetry, and Kleinman's at low frequency, gives the entries that aren't listed, and all change sign in the inverted crystal.", "A powder's d is Kurtz and Perry's root mean square over orientations, which ignores phase matching. The largest d is a size, without its sign.", "Miller's ratio is the powder's d over the cube of the mean linear susceptibility.", "The remaining notes are on the crystal's structure and ground state.", "The gap in r²SCAN is typically 20 to 30% too narrow, by our tests."], "structure": {"cell": {"a": 9.404, "b": 11.829, "c": 5.684}, "sites": [["La", "4a", 0, 0.1053, 0], ["La", "8b", 0.1937, 0.3929, 0.0375], ["Ga", "4a", 0, 0.3085, 0.5752], ["O", "4a", 0, 0.286, 0.2537], ["O", "4a", 0, 0.4547, 0.6992], ["O", "8b", 0.1516, 0.2402, 0.7365], ["O", "8b", 0.159, 0.0114, 0.2719]], "relaxed_in": "r²SCAN", "starting_structure": "a calculated one from the Materials Project"}, "values": {"powder_d_pm_per_V": 1.34, "largest_d_with_pump_and_harmonic_polarised_alike_pm_per_V": 2.16, "light_polarised_for_that_d": "along c", "d_pm_per_V": {"d33": -2.16, "d31": 1.56, "d32": 1.01}, "refractive_indices_for_light_polarised": {"along a": 2.001, "along b": 1.996, "along c": 2.02}, "miller_ratio_pm_per_V": 0.049}, "ground_state": {"method": "r²SCAN", "program": "dft", "energy_above_hull_meV_per_atom": 0, "magnetic_order": "none"}, "run_times": {"this_property": ["r²SCAN DFPT Raman tensors and χ⁽²⁾ with their ground state (20 atoms, 12 k-points, 36-point k-mesh for the density and further k-points of its own for the field's response): 73 s on 16 vCPUs (AMD EPYC)."]}}